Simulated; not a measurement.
{"formula": "ZnGa2O4", "space_group": "Imma", "property": "point defect", "of": {"defect": "O vacancy", "site": ["O", "8h", 0, 0.005, 0.2354]}, "method": {"name": "r²SCAN supercell at one k-point, searched from several starting structures in PBEsol, corrected for its size, and set against HSE06's band edges", "program": "VASP 6.6.1, with our DFT code for the band edges and the permittivity, and pydefect 0.10.1 for the correction", "known_error": "Seven anion vacancies' levels were 0.6 eV from measured ones on average; formation energies were 0.5 eV off for Schottky and Frenkel pairs, nearly all in halides, and a like calculation of neutral oxygen vacancies was 0.8 eV off."}, "notes": ["The remaining notes are on the crystal's structure and ground state.", "The gap of an oxide of Zn, Cd, In or tetravalent Sn in r²SCAN is often half the real one."], "caution": "Some of these results are doubtful; see the notes after them.", "values": {"host_band_gap_eV": 3.36, "stable_charges": [2, 1, 0], "further_charges_may_be_stable": true, "transition_levels": [{"charges": "+2/+1", "above_valence_band_eV": 2.1, "below_conduction_band_eV": 1.26}, {"charges": "+1/0", "above_valence_band_eV": 2.2, "below_conduction_band_eV": 1.17}], "formation_energy_with_fermi_level_at_valence_band_top_eV": {"+2": -2.84, "+1": -0.74, "0": 1.46}, "formation_energy_with_fermi_level_in_mid_gap_eV": 0.52, "growth_for_these_energies": {"favours_the_defect": "most", "chemical_potentials_from_elements_at_0_K_eV": {"O": -3.27}, "in_equilibrium_with": ["elemental Zn", "solid ZnO from the Materials Project"]}, "opposite_growth": {"chemical_potentials_from_elements_at_0_K_eV": {"O": -1.1}, "in_equilibrium_with": ["O₂ gas at 1000 K and 1 bar"], "adds_to_formation_energy_eV": 2.17}, "unpaired_electrons": {"+2": 0, "+1": 1, "0": 0}, "capture_of_a_carrier": {"charge_before": 1, "captures": "hole", "zero_phonon_line_eV": 2.1, "relaxation_energy_eV": 1.12, "mean_phonon_energy_meV": 38, "huang_rhys_factor": 29.1, "classical_barrier_to_nonradiative_capture_eV": 0.22, "emission_peak_if_radiative_eV": 0.98, "emission_width_at_300_K_eV": 0.61}}, "structure": {"cell": {"a": 5.811, "b": 5.934, "c": 8.328}, "sites": [["Zn", "4c", 0.25, 0.25, 0.25], ["Ga", "4a", 0, 0, 0], ["Ga", "4e", 0, 0.25, 0.6347], ["O", "8h", 0, 0.005, 0.2354], ["O", "8i", 0.2352, 0.25, 0.9979]], "relaxed_in": "r²SCAN", "starting_structure": "a guess, made by putting other elements into another crystal's structure, and relaxing or resizing it with learned potentials"}, "ground_state": {"method": "r²SCAN", "program": "our DFT code", "energy_above_hull_meV_per_atom": 57, "magnetic_order": "none"}, "notes_on_the_results": {"notes": ["Charges from +2 to 0 were calculated, in a supercell of 84 atoms whose images lie 10.2 Å apart. There, at one mean-value k-point, away from Γ, VASP relaxed eight defect structures with PBEsol, and then, with r²SCAN, the best at each charge that the defect held. A relaxation stops, often at its first step in the second functional, once it is predicted to gain under 4 meV more in the first or 8 meV in the second, and that gain is counted. One that runs out of steps may have up to 50 meV left. The size correction (after Kumagai and Oba) uses a static permittivity of 10.8 to 11.9 by axis. Of two sites it is on the one that is lowest at a charge of +2, by 0.26 eV in PBEsol. Its other charges were started only there, and on another site its levels may differ.", "Aligned by the mean electrostatic potential, HSE06's valence-band top lies 0.99 eV below r²SCAN's, and its conduction-band bottom 0.32 eV above r²SCAN's, whose gap is 2.06 eV with the supercell's settings. Unless it is said below, a deep level stays put while those edges move, so its depth changes by that edge's shift.", "At a charge of +2, its 2 nearest Ga (at first 1.86 to 1.96 Å away) move by 0.3 to 0.5 Å outwards, and its 2 nearest Zn (at first 2.06 Å away) move about 0.1 Å outwards. At a charge of +1, with one unpaired electron and 34% of the atoms' spin on one Ga, its 2 nearest Ga (at first 1.86 to 1.96 Å away) move about 0.1 Å outwards, and its 2 nearest Zn (at first 2.06 Å away) move about 0.05 Å outwards. At a charge of 0, its 2 nearest Ga (at first 1.86 to 1.96 Å away) move by up to 0.3 Å inwards, and its 2 nearest Zn (at first 2.06 Å away) move about 0.1 Å inwards.", "These energies put the crystal 3 meV per atom above its competing phases of other formulas, which is within the functional's error, so it is taken as level with them, which narrows the chemical potentials' range or fixes them.", "At a charge of +1 the defect can capture a hole from the valence-band top, which frees 2.10 eV. The atoms then move, by 4.7 amu^½ Å in mass-weighted distance, and give 1.12 eV to phonons, so the emission peaks at 0.98 eV. Of that relaxation, 0.30 eV is the correction for the cell's size, mostly for the ions' polarisation beyond it. The motion and its forces are only those within the cell. By the forces that set off that motion, the phonons' mean energy is 38 meV, and so the Huang–Rhys factor is 29. That makes the band 0.49 eV wide at half its height in the cold, and 0.61 eV at 300 K. The two states' parabolas cross 0.22 eV up, which is the classical barrier to capture without light. Any error in HSE06's gap passes into these energies. Stiff modes rule the phonons' mean energy, so the Huang–Rhys factor is a lower bound. The hole is taken from its band's edge, though by this method it first traps itself in this crystal, by 0.33 eV, which would lower the zero-phonon line by as much. In our tests in GaN, this method's emission peaks were 0.15 to 0.9 eV too low.", "No run was made at a negative charge, since the search stops where PBEsol shows no level of the defect's own for more electrons, so such a state isn't ruled out.", "O₂ is taken as no richer than at 1000 K and 1 bar, and all else is at 0 K. With the Fermi level less than 1.42 eV above the valence-band top its energy is below zero, so it would form until it had pushed the Fermi level back.", "The charge +1 is stable by only 0.05 eV, which is within this method's error, so it may not be stable at all. HSE06 often makes so wide a gap too narrow, by a few tenths of an eV or, in the widest, by over 2 eV, so levels may lie further from one edge or both than is given, and one just inside the true gap may be missed. The edges' error also passes into the formation energies of charged states, and of those with a shallow or localised carrier.", "The remaining notes are on the crystal's structure and ground state.", "The crystal lies 57 meV per atom above another structure of this formula, one from the Materials Project in space group Fd-3m."]}, "run_times": {"this_property": ["Our DFT code, r²SCAN single point (14 atoms, 4×4×4 k-mesh): 8 s on 4 vCPUs (AMD EPYC).", "Our DFT code, HSE06 single point (14 atoms, 4×4×4 k-mesh): 16 s on 16 vCPUs (AMD EPYC).", "Our DFT code, r²SCAN single point with band energies (14 atoms, 5×5×5 k-mesh, bands at 4 k-points): 12 s on 4 vCPUs (AMD EPYC).", "Our DFT code, r²SCAN DFPT Γ-point phonons, permittivity and Born charges with their ground state (14 atoms, 5×5×5 k-mesh, further k-points of its own for the field's response): 43 s on 16 vCPUs (AMD EPYC).", "pydefect, finite-size charge corrections, 9 runs: 2 to 3 s each on 4 vCPUs (AMD EPYC), summing to 24 s.", "Its runs, timed or not, include those on the perfect crystal, and any on an element, but not those behind its hull of competing phases."]}}